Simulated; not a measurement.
{"formula": "V7(PO4)6", "space_group": "P-1", "property": "orbital make-up of the electronic states", "method": {"name": "r²SCAN+U (U = 1 eV on V), with Löwdin's projections of the states", "program": "our DFT code", "known_error": "In our tests on eleven compounds of Cr to Ni, VASP's U, which acts on other orbitals than our DFT code's, gave the d states 1 to 9 points more of the valence edge, in one made the lowest empty state another band's, and moved the d states' centre up by up to 0.4 eV and the anion's p down by up to 0.6 in the five where those were compared, while another choice of orbitals often changes a share by 10 to 60% of itself."}, "notes": ["Our DFT code projects the states on free atoms' orbitals, made orthogonal by Löwdin's method, and our own script averages over energy, so counts and shares are approximate.", "A shell's centre is the mean energy of the middle 80% of its filled states, over all its element's atoms, and its marks are the means around their 10% and 90% points. Its count includes its share of the bonds, so a formally empty shell has one too.", "What a shell has below the lowest energy that is counted, as in the 2s bands of N, O and F, is left out, so its count can be short.", "Energies are from the valence-band top, and states are counted down to −12 eV. A shell may have gaps between its marks, so its centre is a mean and needn't be a level. Weight in a distant band can pull a mark far out, and the centre too.", "The U lowers the filled states of the shell that it acts on and raises the empty ones, so these figures depend on its size.", "The shares of the highest filled and the lowest empty state are means over any states that are degenerate with them. Those within 0.3 eV can differ, since a flatter band nearby can outweigh that state.", "The rest of the states lies in shells that aren't named, such as most elements' outer s, or in no orbital, as between the atoms. Most metals' empty p shells aren't projected on, so their neighbours' counts and shares take in part of that weight.", "The remaining notes are on the crystal's structure and ground state.", "In our tests on oxides, the gap in r²SCAN with a U missed measured ones by 0.5 eV on average, and was about as often too wide as too narrow.", "r²SCAN+U can choose the wrong magnetic order, or give one to a crystal that really has none."], "caution": "The crystal's structure or ground state is in some doubt; see the notes after the results.", "structure": {"cell": {"a": 6.398, "b": 8.084, "c": 9.267, "alpha": 106, "beta": 108.43, "gamma": 101.95}, "sites": [["V", "1a", 0, 0, 0], ["V", "2i", 0.0454, 0.7127, 0.5205], ["V", "2i", 0.2746, 0.8107, 0.2829], ["V", "2i", 0.3908, 0.4646, 0.1172], ["P", "2i", 0.0956, 0.593, 0.8367], ["P", "2i", 0.2254, 0.142, 0.7686], ["P", "2i", 0.3982, 0.2418, 0.3725], ["O", "2i", 0.0149, 0.1781, 0.6586], ["O", "2i", 0.0684, 0.5464, 0.6556], ["O", "2i", 0.1309, 0.7868, 0.929], ["O", "2i", 0.1231, 0.5327, 0.1644], ["O", "2i", 0.2088, 0.945, 0.7051], ["O", "2i", 0.2262, 0.1985, 0.9437], ["O", "2i", 0.2471, 0.2862, 0.4659], ["O", "2i", 0.2737, 0.05, 0.2389], ["O", "2i", 0.3057, 0.5335, 0.9167], ["O", "2i", 0.3664, 0.7514, 0.5027], ["O", "2i", 0.4534, 0.2615, 0.773], ["O", "2i", 0.4506, 0.3739, 0.2893]], "relaxed_in": "r²SCAN+U (U = 1 eV on V)", "starting_structure": "a calculated one from the Materials Project"}, "values": {"filled_shells": {"V 3d": {"electrons_per_atom": 3.2, "centre_eV": -2.33, "lower_mark_eV": -7.4, "upper_mark_eV": -0.2}, "P 3p": {"electrons_per_atom": 1.0, "centre_eV": -7.98, "lower_mark_eV": -9.0, "upper_mark_eV": -5.0}, "O 2p": {"electrons_per_atom": 5.0, "centre_eV": -5.74, "lower_mark_eV": -9.1, "upper_mark_eV": -3.4}}, "shares_within_0.3_eV_of_the_valence_band_top_percent": {"V 3d": 86, "O 2p": 10, "P 3p": 1, "the rest": 3}, "shares_within_0.3_eV_of_the_conduction_band_bottom_percent": {"V 3d": 83, "O 2p": 14, "P 3p": 1, "the rest": 2}, "shares_of_the_highest_filled_state_percent": {"V 3d": 87, "O 2p": 11, "P 3p": 1, "the rest": 1}, "shares_of_the_lowest_empty_state_percent": {"V 3d": 84, "O 2p": 12, "P 3p": 2, "the rest": 2}}, "ground_state": {"method": "r²SCAN+U", "program": "our DFT code", "energy_above_hull_meV_per_atom": 11, "magnetic_order": "antiferromagnetic"}, "notes_on_the_results": {"notes": ["The remaining notes are on the crystal's structure and ground state.", "The electrons with a U may settle in several states, and this is the lowest that a search found in this cell."]}, "run_times": {"this_property": ["Our DFT code, r²SCAN+U single point with density of states (74 atoms, 45 k-points, 216-point k-mesh for the density of states, spin-polarised): 17 min on 16 vCPUs (AMD EPYC)."]}}